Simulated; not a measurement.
{"formula": "BaPd6Au6", "space_group": "Immm", "property": "Bader charges", "method": {"name": "r²SCAN, with Bader's analysis of the density", "program": "our DFT code", "known_error": "In our tests on over 100 crystals, our DFT code's and VASP's mean charges of an element differed by 0.01 e in the median, and by about 0.3 e at most, in perchlorates, where our DFT code's match a calculation with all the electrons."}, "notes": ["Sites are numbered by element in the order of the structure's list, and are given only where an element's atoms differ by 0.05 e or more.", "A Bader charge is not an oxidation state: in a salt it's usually smaller, and in an alloy it also counts how the atoms share the space.", "Our own script averages the atoms' charges, and gives any maximum of the density on a bond between two like atoms of a non-metal or metalloid to those atoms.", "Electrons between the atoms, as in an electride, count as an atom's unless the density has a maximum there.", "The values leave out spin–orbit coupling."], "values": {"mean_charges_e": {"Ba": 1.37, "Pd": -0.06, "Au": -0.17}, "charges_of_unlike_sites_e": {"Au1": -0.13, "Au2": -0.12, "Au3": -0.25}, "mean_basin_volumes_Å3": {"Ba": 22.5, "Pd": 16.2, "Au": 19.5}}, "structure": {"cell": {"a": 5.432, "b": 9.336, "c": 9.346}, "sites": [["Ba", "2a", 0, 0, 0], ["Pd", "4h", 0, 0.2674, 0.5], ["Pd", "8k", 0.25, 0.25, 0.25], ["Au", "4g", 0, 0.3439, 0], ["Au", "4i", 0, 0, 0.3511], ["Au", "4j", 0.5, 0, 0.2196]], "relaxed_in": "r²SCAN", "starting_structure": "a calculated one from the Alexandria database"}, "ground_state": {"method": "r²SCAN", "program": "our DFT code", "energy_above_hull_meV_per_atom": 69, "magnetic_order": "none"}, "run_times": {"this_property": ["Our DFT code, r²SCAN single point with Bader charges (13 atoms, 360 k-points): 30 s on 16 vCPUs (Intel Xeon)."]}}